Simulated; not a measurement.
{"material": "amorphous La₅₆Hf₃₈Ti₆ oxide", "family": "amorphous high-κ oxides", "design": {"base": "La", "second": "Ti", "second_percent": 6, "third": "Hf", "third_percent": 38, "fourth": null, "fourth_percent": 0, "nitrogen": 0}, "nominal_atomic_percent": {"Hf": 13.97, "La": 20.59, "O": 63.24, "Ti": 2.21}, "method": "One cell of this glass, which learned potentials quenched from the melt and DFT then relaxed. One cell's values scatter about the glass's. Springs kept the hot anions from pairing. So fast a quench leaves more disorder than a real glass has, and the composition may really crystallise or unmix. VASP then calculated the cells in r²SCAN+rVV10 at one k-point, without spin. A cell counts as relaxed if no force is over 0.15 eV/Å. A learned potential proposes how the ions follow a strain or a field, and directions in which it slides are pinned. That can leave one cell's modulus a fifth too high. The moduli are Voigt's averages, an upper bound. Neighbours are counted within 1.32 times the cation's usual distance to its three nearest anions, and their means are over the cations. The mean bond length averages each kind of bond's median. The formation energy is from the elements' crystals and molecules, whose runs had their own cutoff and k-meshes, with no correction. The electrons' responses are plain r²SCAN's. The spectrum is of independent electrons on a finer mesh, with the empty bands raised by HSE06's shift. Tauc's line is fitted where α is 30,000 to 200,000 per cm, and no gap is given where it ends well below the cells' lowest transitions. The index is at 633 nm, from ε∞ in a finite field, with that spectrum's dispersion.", "check_against_measurements": {"summary": "Against measurements on dense films and bulk glasses of oxides and oxynitrides, this method's mean error, and its root-mean-square error in a change, were: density 1% low and 5% (45 cases); Young's modulus 18% low and 21% (29 cases); index 1% high and 3% (34 cases); dielectric constant κ 3% low and 37% (76 cases); Tauc gap 13% low and 23% (31 cases, and 1 with no value). Over amorphous materials of all sorts, they were 1% high and 2% for 50 bond lengths, and 1% high and 13% for 53 coordination numbers. No formation energy or thermal conductivity was compared.", "properties": {"density": {"bar": "met", "least_change_taken_as_resolved": "12%"}, "Young's modulus": {"bar": "missed, with an error in a change of 21% (23% among films), against a bar of 11% and 64% for predicting no change", "least_change_taken_as_resolved": "26%"}, "refractive index": {"bar": "missed, with an error in a change of 4.1% among films, against a bar of 3.5% and 19% for predicting no change", "least_change_taken_as_resolved": "7%"}, "dielectric constant κ": {"bar": "missed, with an error in a change of 37% (45% among films), against a bar of 15% and 90% for predicting no change", "least_change_taken_as_resolved": "57%"}, "Tauc gap": {"bar": "missed, with an error in a change of 23%, against a bar of 9% and 39% for predicting no change", "least_change_taken_as_resolved": "26%"}, "mean bond length": {"bar": "missed, with an error in a change of 2.7% among films, against a bar of 2% and 22% for predicting no change", "least_change_taken_as_resolved": "4%"}, "mean coordination number": {"bar": "missed, with an error in a change of 13% (15% among films), against a bar of 10% and 69% for predicting no change", "least_change_taken_as_resolved": "17%"}}}, "known_limit": "In the comparison with measurements, five of nine films with much La or Zr had a calculated κ of 1.6 to 1.8 times the measured one, though two of LaLuO₃ had a third too little. So a rise in κ that comes from adding either may not be real.", "atoms_in_the_cell": {"Hf": 13, "La": 20, "O": 62, "Ti": 3}, "density_g_per_cm3": 7.021, "youngs_modulus_gpa": 80.169, "mean_coordination": 6.417, "mean_bond_length_angstrom": 2.309, "formation_energy_ev_per_atom": -3.724, "static_dielectric_constant": 22.615, "refractive_index": 2.069, "tauc_gap_ev": 4.64, "bulk_modulus_gpa": 81.45, "shear_modulus_gpa": 30.004, "electronic_dielectric_constant": 4.148, "hse06_gap_between_levels_at_gamma_ev": 4.315, "failures": [], "structure_from_the_learned_potential": {"cubic_cell_side_angstrom": 11.423, "positions_angstrom": {"Hf": [[5.371, 5.52, 11.409], [6.874, 10.602, 0.813], [8.729, 1.484, 2.427], [6.364, 6.488, 5.739], [3.473, 6.468, 8.333], [8.584, 7.498, 0.035], [2.378, 9.23, 8.925], [10.923, 7.182, 1.946], [6.988, 2.737, 5.623], [6.211, 2.31, 0.181], [3.743, 11.059, 0.338], [7.52, 10.394, 6.574], [1.847, 0.58, 6.538]], "La": [[8.93, 0.765, 9.499], [10.96, 7.284, 9.098], [4.184, 9.046, 6.018], [1.503, 6.659, 5.365], [7.482, 4.196, 8.741], [0.664, 3.442, 8.105], [4.137, 7.88, 2.411], [5.031, 0.199, 3.596], [4.964, 1.03, 8.516], [9.551, 5.556, 5.847], [7.604, 8.805, 3.657], [6.541, 8.572, 9.218], [0.194, 10.306, 11.413], [1.338, 10.588, 3.582], [8.017, 4.868, 2.454], [10.136, 1.522, 5.553], [0.77, 3.536, 3.555], [10.567, 3.656, 11.287], [4.589, 3.93, 2.975], [3.892, 3.861, 6.237]], "O": [[4.306, 8.34, 8.646], [3.132, 11.04, 5.12], [11.113, 6.112, 3.702], [8.997, 7.842, 2.101], [5.984, 9.235, 2.005], [10.366, 0.723, 3.295], [2.212, 5.114, 7.443], [4.819, 5.441, 9.413], [6.09, 4.583, 4.967], [7.926, 1.015, 0.425], [11.312, 3.918, 5.828], [9.133, 9.754, 5.293], [9.312, 10.16, 7.809], [0.422, 10.424, 5.894], [0.418, 8.918, 2.22], [7.816, 0.94, 6.268], [3.427, 6.115, 0.531], [9.857, 3.199, 1.967], [6.69, 8.44, 6.733], [2.811, 2.146, 7.403], [4.153, 1.478, 10.654], [5.73, 5.725, 2.049], [3.003, 10.797, 7.871], [8.564, 3.53, 6.608], [9.388, 5.707, 0.742], [3.377, 10.309, 2.2], [6.783, 1.972, 9.671], [5.448, 7.75, 4.324], [10.617, 0.83, 10.904], [1.221, 1.536, 4.822], [5.817, 2.976, 7.325], [7.618, 5.926, 7.171], [5.124, 2.211, 4.675], [2.659, 4.752, 4.342], [2.063, 7.039, 9.797], [2.567, 2.902, 2.161], [0.757, 5.744, 1.075], [8.397, 2.57, 4.126], [10.641, 8.021, 11.356], [2.212, 7.952, 7.252], [8.707, 7.105, 9.521], [4.473, 6.315, 6.555], [9.562, 3.084, 9.316], [7.614, 11.179, 2.721], [0.2, 5.192, 9.783], [8.149, 9.544, 11.1], [1.876, 3.686, 10.855], [6.946, 4.242, 11.158], [0.141, 1.285, 7.449], [5.403, 10.303, 10.804], [6.598, 10.78, 8.295], [6.874, 2.849, 2.072], [6.535, 7.151, 11.239], [7.991, 6.465, 4.426], [6.075, 10.407, 5.157], [2.648, 8.271, 4.263], [2.52, 9.745, 10.863], [5.346, 0.677, 1.312], [4.561, 3.555, 0.6], [2.055, 0.834, 0.568], [10.74, 7.625, 6.604], [0.413, 9.488, 9.122]], "Ti": [[1.838, 5.643, 11.093], [10.427, 9.456, 6.536], [2.872, 2.505, 0.393]]}}, "structure_relaxed_by_dft": {"cubic_cell_side_angstrom": 11.382, "positions_angstrom": {"Hf": [[5.354, 5.506, 11.376], [6.86, 10.583, 0.787], [8.723, 1.485, 2.422], [6.326, 6.459, 5.692], [3.479, 6.425, 8.302], [8.55, 7.489, 0.041], [2.389, 9.172, 8.906], [10.879, 7.156, 1.946], [6.955, 2.72, 5.601], [6.2, 2.317, 0.19], [3.73, 11.014, 0.335], [7.506, 10.349, 6.542], [1.845, 0.56, 6.528]], "La": [[8.9, 0.774, 9.429], [10.923, 7.288, 9.068], [4.16, 9.012, 6.002], [1.505, 6.61, 5.355], [7.419, 4.19, 8.704], [0.669, 3.401, 8.124], [4.094, 7.857, 2.386], [5.001, 0.193, 3.578], [4.944, 0.999, 8.493], [9.513, 5.541, 5.833], [7.551, 8.792, 3.636], [6.541, 8.519, 9.158], [0.203, 10.287, 11.363], [1.307, 10.605, 3.549], [7.972, 4.875, 2.475], [10.1, 1.536, 5.569], [0.73, 3.52, 3.522], [10.472, 3.691, 11.254], [4.559, 3.905, 2.954], [3.852, 3.813, 6.211]], "O": [[4.31, 8.293, 8.596], [3.119, 11.006, 5.103], [11.049, 6.056, 3.69], [8.955, 7.826, 2.094], [5.944, 9.233, 1.976], [10.381, 0.737, 3.279], [2.205, 5.07, 7.445], [4.853, 5.422, 9.37], [6.083, 4.556, 4.915], [7.909, 1.033, 0.424], [11.265, 3.9, 5.83], [9.116, 9.717, 5.265], [9.291, 10.111, 7.787], [0.427, 10.387, 5.864], [0.419, 8.892, 2.217], [7.812, 0.942, 6.277], [3.409, 6.09, 0.528], [9.858, 3.208, 1.996], [6.671, 8.409, 6.674], [2.802, 2.112, 7.417], [4.114, 1.463, 10.609], [5.697, 5.714, 2.049], [3.024, 10.738, 7.838], [8.516, 3.528, 6.59], [9.356, 5.702, 0.767], [3.346, 10.292, 2.2], [6.752, 1.966, 9.641], [5.432, 7.732, 4.292], [10.555, 0.833, 10.886], [1.23, 1.551, 4.836], [5.777, 2.959, 7.292], [7.554, 5.922, 7.151], [5.092, 2.196, 4.66], [2.647, 4.728, 4.303], [2.074, 7.031, 9.769], [2.535, 2.855, 2.136], [0.74, 5.713, 1.074], [8.382, 2.557, 4.119], [10.61, 7.991, 11.321], [2.201, 7.9, 7.235], [8.671, 7.05, 9.487], [4.438, 6.274, 6.51], [9.521, 3.087, 9.265], [7.624, 11.129, 2.697], [0.206, 5.199, 9.748], [8.142, 9.522, 11.035], [1.853, 3.662, 10.78], [6.948, 4.236, 11.153], [0.122, 1.245, 7.449], [5.397, 10.285, 10.734], [6.594, 10.73, 8.261], [6.841, 2.828, 2.092], [6.505, 7.144, 11.202], [7.966, 6.448, 4.402], [6.063, 10.397, 5.139], [2.642, 8.207, 4.245], [2.536, 9.671, 10.838], [5.33, 0.678, 1.297], [4.53, 3.546, 0.571], [2.023, 0.798, 0.536], [10.705, 7.581, 6.591], [0.427, 9.481, 9.072]], "Ti": [[1.812, 5.616, 11.042], [10.402, 9.417, 6.512], [2.845, 2.485, 0.369]]}}, "run_times": ["melt and quench on the learned potential PET-MAD-S 1.6 (with VASP's single points, to correct its pressure), 6 runs (98 to 103 atoms): 7,054 to 10,967 s each on 4 vCPUs (AMD EPYC).", "r²SCAN+rVV10 relaxation in VASP, 6 runs (98 to 103 atoms): 571 to 2,348 s each on 16 vCPUs (AMD EPYC, Intel Xeon).", "r²SCAN response to a field in VASP, 4 runs (98 atoms): 2,941 to 4,112 s each on 16 vCPUs (AMD EPYC).", "r²SCAN+rVV10 force constants in VASP, 4 runs (98 atoms): 935 to 2,304 s each on 16 vCPUs (AMD EPYC, Intel Xeon).", "r²SCAN+rVV10 elastic constants in VASP, 6 runs (98 to 103 atoms): 1,884 to 4,952 s each on 16 vCPUs (AMD EPYC, Intel Xeon).", "HSE06 levels in VASP, 4 runs (98 atoms): 337 to 644 s each on 16 vCPUs (AMD EPYC, Intel Xeon).", "r²SCAN optical spectrum in VASP, 4 runs (98 atoms): 1,237 to 1,329 s each on 16 vCPUs (AMD EPYC)."]}